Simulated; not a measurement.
{"material": "amorphous Sc₂O₃ on monolayer MoTe₂", "family": "amorphous insulators on monolayer channels", "design": {"channel": "MoTe2", "host": "Sc", "guest": null, "share": 0.3, "nitrogen": 0}, "what": "one periodic stack of amorphous Sc₂O₃ and monolayer MoTe₂, with two interfaces", "formula": "Mo12Sc58H8O91Te24", "method": "A stack is periodic, with one perfect trigonal prismatic sheet of 12 formula units between the two faces of a film of the insulator. The film was melted and quenched alone by the learned potential PET-MAD, with every mass set to 25 u, and four hydrogens on each face, which extra anions balance (two H₂O in an oxide). Restraints kept it within 21 Å, the anions apart, and each hydrogen on an anion near its face. That potential, with D3's dispersion, laid the sheet on the film and set the stack's height. Then r²SCAN+rVV10 relaxed its atoms for up to about eight steps at Γ, and r²SCAN at one other k-point lined up the sheet and the film's middle by the potentials at their atoms. The insulator's edges are medians over 6 cells of the glass alone, which PET-MAD quenched and r²SCAN relaxed. They are from PBE0 with 1/ε∞ of exact exchange, in one snapshot of PET-MAD's zero-point and 300 K vibrations. The sheet is cut from the 2H crystal, as r²SCAN+rVV10 relaxes that. Its edges are the free sheet's in HSE06, each moved as spin–orbit coupling moves r²SCAN's. The code is our DFT code, but for the crystal, the spin–orbit shifts and the glass's ε∞, which are VASP's.", "check_against_measurements": {"summary": "This method failed its check, against 20 barriers for holes by photoemission on MoS₂ and WS₂ of one or more layers. A change of insulator was 1.31 eV off (root mean square), where 0.5 was allowed and predicting no change gives 1.28. The values were 1.0 eV off, and the worst, one each of TiO₂ and ZnO, 2.5 eV. Three changes of channel on silica were 0.95 eV off, against 0.57. Six conduction edges by internal photoemission were from 0.4 eV too low to 1.4 eV too high. These figures are from before hydrogen was tethered to the anions in the melt. The channel's gap, which the barrier for electrons subtracts, is unchecked, as are the density, the permittivity and the bonds.", "properties": {}}, "caveats": ["The barriers rest on the dipoles of the film's faces, which the potential and the assumed amount of hydrogen set, and the standard errors leave that out. The potential feels no long-range field, and nothing keeps a film unpolarised. So a stack's barriers are for the film's middle, between faces whose own can differ by 2 eV. An insulator that is grown on a sheet may meet it quite differently, and its screening of the sheet's gap isn't included.", "A stack has a gap if r²SCAN gives it over 0.3 eV at its one k-point. The others are averaged in, and the mean is unsound if they are the majority.", "By our own rule, a cell is partly crystallised if its cations' strongest Bragg peak is over half a perfect crystal's. Glassy ones have 0.15 to 0.4 of it, and some lie between.", "The hybrid's gaps of these glasses can miss those of real films by about 2 eV either way. Silica's is 9.9 eV against a measured 8.9 (Afanas'ev and Stesmans, 2000).", "The quick quench leaves defects in some films, such as molecules of water, or silicon with under four anions."], "this_stack": {"electron_barrier_ev": 2.538, "hole_barrier_ev": 1.866, "r2scan_gap_at_one_k_point_ev": 1.516}, "mean_of_all_stacks": {"electron_barrier_ev": 2.34, "hole_barrier_ev": 2.064, "percent_with_a_gap": 100.0}, "partly_crystallised": false, "strongest_bragg_peak_of_the_cations": 0.378, "closest_pair_across_without_hydrogen": {"atoms": "Te–O", "angstrom": 3.1}, "hydrogens_on_no_anion": 0, "oxygens_with_two_or_more_hydrogens": 0, "quench_ps": 14.1, "structure_from_learned_potential": {"lattice_angstrom": [[12.271, 0.0, 0.0], [-6.135, 10.627, 0.0], [0.0, 0.0, 22.793]], "sites_fractional": [["Mo", 0.1912, 0.6548, 0.0832], ["Te", 0.8595, 0.319, 0.0068], ["Te", 0.8604, 0.3191, 0.1645], ["Mo", 0.3607, 0.9888, 0.0836], ["Te", 0.0242, 0.6541, 0.0054], ["Te", 0.0266, 0.6534, 0.1643], ["Mo", 0.1945, 0.1533, 0.085], ["Te", 0.8603, 0.8202, 0.0081], ["Te", 0.8619, 0.8212, 0.1655], ["Mo", 0.3605, 0.4897, 0.0849], ["Te", 0.0272, 0.1512, 0.0066], ["Te", 0.0298, 0.1552, 0.1642], ["Mo", 0.5284, 0.822, 0.0846], ["Te", 0.193, 0.4871, 0.0055], ["Te", 0.1902, 0.4883, 0.1613], ["Mo", 0.5265, 0.3204, 0.0857], ["Te", 0.1929, 0.9864, 0.0054], ["Te", 0.196, 0.9881, 0.1636], ["Mo", 0.6938, 0.6547, 0.0868], ["Te", 0.3614, 0.322, 0.0073], ["Te", 0.3594, 0.3222, 0.1635], ["Mo", 0.8614, 0.9878, 0.0866], ["Te", 0.5285, 0.6547, 0.0063], ["Te", 0.5266, 0.656, 0.1646], ["Mo", 0.6933, 0.1537, 0.0855], ["Te", 0.361, 0.8212, 0.0052], ["Te", 0.3595, 0.8207, 0.1613], ["Mo", 0.8608, 0.4865, 0.0857], ["Te", 0.5276, 0.1554, 0.0058], ["Te", 0.5265, 0.1544, 0.1636], ["Mo", 0.028, 0.8209, 0.0859], ["Te", 0.6923, 0.4865, 0.0085], ["Te", 0.6941, 0.4867, 0.1646], ["Mo", 0.0261, 0.3187, 0.0843], ["Te", 0.6961, 0.9878, 0.0068], ["Te", 0.6932, 0.9877, 0.1646], ["O", 0.0807, 0.6399, 0.5402], ["O", 0.9113, 0.7081, 0.3292], ["O", 0.3003, 0.222, 0.749], ["O", 0.7658, 0.6363, 0.876], ["O", 0.568, 0.6185, 0.3299], ["Sc", 0.3771, 0.0632, 0.5686], ["O", 0.8812, 0.3866, 0.4112], ["Sc", 0.9367, 0.522, 0.8028], ["O", 0.5608, 0.7044, 0.6725], ["O", 0.9914, 0.5718, 0.7077], ["Sc", 0.0295, 0.8814, 0.3538], ["Sc", 0.3837, 0.86, 0.697], ["Sc", 0.6308, 0.0232, 0.5807], ["O", 0.2766, 0.0916, 0.6343], ["O", 0.1053, 0.3233, 0.3646], ["O", 0.3574, 0.2222, 0.5398], ["Sc", 0.7329, 0.6529, 0.3636], ["O", 0.411, 0.0566, 0.4837], ["Sc", 0.1783, 0.8908, 0.7926], ["O", 0.821, 0.7407, 0.5379], ["O", 0.5305, 0.8992, 0.6461], ["O", 0.3328, 0.529, 0.396], ["O", 0.9846, 0.7248, 0.619], ["O", 0.6575, 0.9357, 0.3164], ["O", 0.7384, 0.4911, 0.3725], ["O", 0.0343, 0.3139, 0.707], ["O", 0.2182, 0.2624, 0.871], ["O", 0.7678, 0.4945, 0.7663], ["Sc", 0.8225, 0.0149, 0.3642], ["Sc", 0.6458, 0.3211, 0.8131], ["O", 0.2389, 0.6746, 0.2876], ["Sc", 0.6772, 0.9028, 0.6894], ["Sc", 0.4714, 0.8765, 0.4562], ["O", 0.2017, 0.8908, 0.3623], ["O", 0.3303, 0.4436, 0.515], ["O", 0.9942, 0.0286, 0.3803], ["Sc", 0.3579, 0.3562, 0.8074], ["O", 0.6428, 0.9898, 0.862], ["O", 0.923, 0.6195, 0.449], ["Sc", 0.5584, 0.0213, 0.3349], ["Sc", 0.9714, 0.2774, 0.7927], ["O", 0.7933, 0.3569, 0.637], ["Sc", 0.2959, 0.0869, 0.3297], ["O", 0.5234, 0.8653, 0.7606], ["Sc", 0.1797, 0.5014, 0.3352], ["O", 0.8658, 0.1662, 0.4151], ["O", 0.3616, 0.9866, 0.7488], ["O", 0.5412, 0.3823, 0.2911], ["O", 0.1227, 0.2049, 0.4921], ["O", 0.863, 0.9231, 0.869], ["O", 0.7945, 0.9723, 0.7568], ["Sc", 0.6984, 0.8793, 0.8254], ["Sc", 0.2364, 0.9391, 0.4528], ["O", 0.6658, 0.6144, 0.4486], ["Sc", 0.6225, 0.3138, 0.3493], ["O", 0.2826, 0.7974, 0.4577], ["O", 0.2536, 0.3413, 0.624], ["Sc", 0.0458, 0.0283, 0.4659], ["Sc", 0.17, 0.2568, 0.7056], ["Sc", 0.4055, 0.1753, 0.7023], ["Sc", 0.6784, 0.4028, 0.6851], ["O", 0.4255, 0.3846, 0.4208], ["O", 0.0882, 0.4003, 0.4925], ["O", 0.7646, 0.187, 0.5258], ["O", 0.3121, 0.8806, 0.8512], ["Sc", 0.7153, 0.6991, 0.6127], ["Sc", 0.9128, 0.2864, 0.34], ["Sc", 0.4775, 0.5586, 0.4639], ["Sc", 0.1295, 0.9085, 0.6285], ["Sc", 0.5655, 0.7701, 0.3595], ["O", 0.0498, 0.9886, 0.5624], ["O", 0.919, 0.1402, 0.2995], ["O", 0.6315, 0.3017, 0.452], ["Sc", 0.676, 0.5948, 0.7965], ["O", 0.0632, 0.4681, 0.7962], ["Sc", 0.9098, 0.2639, 0.6401], ["Sc", 0.4424, 0.6523, 0.7435], ["Sc", 0.198, 0.4476, 0.5702], ["O", 0.2841, 0.2482, 0.3167], ["O", 0.059, 0.4568, 0.6221], ["Sc", 0.6898, 0.3035, 0.559], ["Sc", 0.0275, 0.096, 0.8602], ["O", 0.5467, 0.6046, 0.562], ["O", 0.4358, 0.8308, 0.3649], ["Sc", 0.0083, 0.5117, 0.4731], ["Sc", 0.2194, 0.3634, 0.4421], ["O", 0.8111, 0.4115, 0.875], ["O", 0.2937, 0.6742, 0.7158], ["O", 0.5023, 0.3432, 0.6547], ["Sc", 0.4114, 0.4316, 0.3345], ["O", 0.3185, 0.4606, 0.7553], ["O", 0.9941, 0.4555, 0.3035], ["O", 0.0453, 0.1484, 0.7778], ["O", 0.4674, 0.8755, 0.5423], ["O", 0.307, 0.6336, 0.5793], ["Sc", 0.4586, 0.4018, 0.5801], ["Sc", 0.9548, 0.9706, 0.7293], ["Sc", 0.7356, 0.4964, 0.4703], ["O", 0.8413, 0.7638, 0.7722], ["Sc", 0.9474, 0.2045, 0.4974], ["Sc", 0.9216, 0.6949, 0.709], ["O", 0.0571, 0.0932, 0.6638], ["O", 0.1119, 0.5938, 0.3941], ["Sc", 0.0922, 0.1601, 0.3164], ["O", 0.2396, 0.0973, 0.4221], ["Sc", 0.2514, 0.7618, 0.3675], ["O", 0.9919, 0.2053, 0.5825], ["O", 0.7481, 0.5904, 0.6664], ["O", 0.1165, 0.0116, 0.2921], ["Sc", 0.7274, 0.2076, 0.4379], ["O", 0.5539, 0.1344, 0.5953], ["O", 0.5436, 0.7536, 0.4541], ["O", 0.5793, 0.6859, 0.8044], ["O", 0.0368, 0.8653, 0.4473], ["O", 0.8315, 0.8689, 0.6594], ["Sc", 0.9555, 0.5406, 0.6089], ["Sc", 0.1816, 0.1718, 0.5805], ["O", 0.778, 0.0731, 0.6405], ["O", 0.0729, 0.8812, 0.7161], ["Sc", 0.1237, 0.5177, 0.712], ["O", 0.0925, 0.9641, 0.8373], ["Sc", 0.263, 0.7692, 0.5532], ["O", 0.2827, 0.8705, 0.6297], ["O", 0.0254, 0.7136, 0.8134], ["O", 0.3043, 0.4791, 0.2786], ["O", 0.579, 0.2482, 0.7361], ["O", 0.8523, 0.4567, 0.5317], ["Sc", 0.9888, 0.7509, 0.519], ["Sc", 0.9259, 0.8025, 0.8503], ["Sc", 0.9316, 0.553, 0.3601], ["Sc", 0.492, 0.9868, 0.8182], ["O", 0.7071, 0.2111, 0.3357], ["O", 0.5402, 0.4154, 0.8208], ["O", 0.1904, 0.8958, 0.5388], ["O", 0.6171, 0.419, 0.5451], ["O", 0.5755, 0.1589, 0.8553], ["Sc", 0.7536, 0.1778, 0.8728], ["Sc", 0.8933, 0.0009, 0.5929], ["Sc", 0.7306, 0.8067, 0.4855], ["O", 0.6071, 0.0289, 0.4205], ["O", 0.4635, 0.1669, 0.3704], ["Sc", 0.495, 0.7355, 0.5899], ["O", 0.8747, 0.0019, 0.4964], ["O", 0.7537, 0.8283, 0.3897], ["O", 0.4077, 0.0139, 0.2848], ["O", 0.8062, 0.2683, 0.796], ["O", 0.6875, 0.8642, 0.5689], ["Sc", 0.423, 0.2212, 0.4522], ["O", 0.9267, 0.1884, 0.8718], ["H", 0.4871, 0.3233, 0.2618], ["H", 0.3552, 0.5578, 0.2586], ["H", 0.3665, 0.9459, 0.257], ["H", 0.1662, 0.6506, 0.2632], ["H", 0.8037, 0.4583, 0.9072], ["H", 0.7164, 0.5977, 0.9106], ["H", 0.2402, 0.296, 0.9103], ["H", 0.2891, 0.8334, 0.8873]]}, "structure_after_r2scan": {"lattice_angstrom": [[12.271, 0.0, 0.0], [-6.135, 10.627, 0.0], [0.0, 0.0, 22.793]], "sites_fractional": [["Mo", 0.1912, 0.5751, 0.0802], ["Te", 0.8544, 0.2438, 0.0019], ["Te", 0.8573, 0.2411, 0.159], ["Mo", 0.3576, 0.908, 0.0796], ["Te", 0.0246, 0.5767, 0.0018], ["Te", 0.0257, 0.5756, 0.1599], ["Mo", 0.1907, 0.0736, 0.0796], ["Te", 0.861, 0.7443, 0.0034], ["Te", 0.8585, 0.7436, 0.1603], ["Mo", 0.3573, 0.4074, 0.0795], ["Te", 0.0248, 0.0756, 0.0015], ["Te", 0.0251, 0.0778, 0.1586], ["Mo", 0.5264, 0.7422, 0.0789], ["Te", 0.1911, 0.41, 0.0012], ["Te", 0.1881, 0.4048, 0.1581], ["Mo", 0.5255, 0.2413, 0.0805], ["Te", 0.1905, 0.9072, 0.0009], ["Te", 0.1929, 0.9096, 0.16], ["Mo", 0.6913, 0.5757, 0.0813], ["Te", 0.3591, 0.2404, 0.0007], ["Te", 0.3558, 0.239, 0.1574], ["Mo", 0.858, 0.9101, 0.0804], ["Te", 0.5254, 0.5741, 0.0007], ["Te", 0.5232, 0.5756, 0.1588], ["Mo", 0.6916, 0.0724, 0.0793], ["Te", 0.3581, 0.7415, 0.0007], ["Te", 0.3605, 0.7423, 0.158], ["Mo", 0.8576, 0.4103, 0.081], ["Te", 0.5245, 0.0743, 0.0008], ["Te", 0.5276, 0.0738, 0.1574], ["Mo", 0.0267, 0.7431, 0.0815], ["Te", 0.6901, 0.4095, 0.0029], ["Te", 0.6917, 0.4084, 0.1604], ["Mo", 0.0226, 0.2421, 0.0784], ["Te", 0.6927, 0.9074, 0.9999], ["Te", 0.6912, 0.9074, 0.1596], ["O", 0.084, 0.6678, 0.5404], ["O", 0.9158, 0.7266, 0.3362], ["O", 0.2957, 0.2236, 0.7537], ["O", 0.7717, 0.634, 0.8673], ["O", 0.5695, 0.6334, 0.335], ["Sc", 0.3855, 0.0998, 0.5662], ["O", 0.8774, 0.4029, 0.4148], ["Sc", 0.9474, 0.5416, 0.8037], ["O", 0.5618, 0.7216, 0.6719], ["O", 0.0081, 0.5962, 0.7092], ["Sc", 0.0405, 0.9022, 0.3551], ["Sc", 0.3823, 0.8699, 0.7002], ["Sc", 0.6287, 0.0441, 0.5838], ["O", 0.2785, 0.1083, 0.6347], ["O", 0.1, 0.3398, 0.3669], ["O", 0.3681, 0.2561, 0.5427], ["Sc", 0.7328, 0.6604, 0.3693], ["O", 0.4198, 0.0902, 0.4822], ["Sc", 0.1837, 0.9109, 0.7952], ["O", 0.8123, 0.7369, 0.5379], ["O", 0.528, 0.9141, 0.6473], ["O", 0.3238, 0.5541, 0.3984], ["O", 0.9754, 0.7399, 0.6226], ["O", 0.6634, 0.953, 0.3201], ["O", 0.7287, 0.4925, 0.3581], ["O", 0.0423, 0.327, 0.7074], ["O", 0.2202, 0.2786, 0.8703], ["O", 0.785, 0.5075, 0.7631], ["Sc", 0.8259, 0.0295, 0.3682], ["Sc", 0.6573, 0.3336, 0.8041], ["O", 0.2255, 0.6929, 0.29], ["Sc", 0.6764, 0.9209, 0.6924], ["Sc", 0.4757, 0.9012, 0.4562], ["O", 0.2187, 0.9223, 0.364], ["O", 0.3242, 0.4633, 0.5162], ["O", 0.9978, 0.0444, 0.3812], ["Sc", 0.3666, 0.3673, 0.8074], ["O", 0.6434, 0.9998, 0.8653], ["O", 0.9068, 0.6349, 0.4536], ["Sc", 0.5665, 0.0408, 0.3335], ["Sc", 0.9762, 0.2856, 0.7924], ["O", 0.8051, 0.3795, 0.6409], ["Sc", 0.305, 0.1237, 0.3357], ["O", 0.5264, 0.8783, 0.7623], ["Sc", 0.1708, 0.5197, 0.3388], ["O", 0.8501, 0.1787, 0.4157], ["O", 0.3662, 0.0023, 0.7504], ["O", 0.5167, 0.4056, 0.2758], ["O", 0.1202, 0.2217, 0.4939], ["O", 0.8643, 0.9313, 0.8714], ["O", 0.7949, 0.9844, 0.7592], ["Sc", 0.7008, 0.8895, 0.828], ["Sc", 0.2454, 0.9666, 0.4548], ["O", 0.6527, 0.6202, 0.4519], ["Sc", 0.617, 0.3347, 0.3185], ["O", 0.2882, 0.8226, 0.4595], ["O", 0.2505, 0.3556, 0.6239], ["Sc", 0.0442, 0.0459, 0.4674], ["Sc", 0.1724, 0.265, 0.7072], ["Sc", 0.4061, 0.1865, 0.7048], ["Sc", 0.6691, 0.4248, 0.677], ["O", 0.4077, 0.4059, 0.4224], ["O", 0.0803, 0.4162, 0.4939], ["O", 0.7574, 0.2026, 0.5249], ["O", 0.3136, 0.8908, 0.8524], ["Sc", 0.7113, 0.7095, 0.6179], ["Sc", 0.9054, 0.2979, 0.3418], ["Sc", 0.4678, 0.5781, 0.4652], ["Sc", 0.1363, 0.9239, 0.6317], ["Sc", 0.5674, 0.7868, 0.3616], ["O", 0.0452, 0.9986, 0.5607], ["O", 0.9182, 0.1542, 0.3017], ["O", 0.6353, 0.3414, 0.4787], ["Sc", 0.6851, 0.6089, 0.7839], ["O", 0.0657, 0.4776, 0.797], ["Sc", 0.9107, 0.2809, 0.6444], ["Sc", 0.4476, 0.6636, 0.7451], ["Sc", 0.1946, 0.4646, 0.57], ["O", 0.2809, 0.2756, 0.3184], ["O", 0.0646, 0.4739, 0.6249], ["Sc", 0.6992, 0.3225, 0.563], ["Sc", 0.0322, 0.1056, 0.8607], ["O", 0.5439, 0.6199, 0.5636], ["O", 0.4382, 0.8511, 0.3644], ["Sc", 0.0045, 0.5317, 0.4752], ["Sc", 0.2159, 0.3795, 0.4426], ["O", 0.8213, 0.409, 0.8704], ["O", 0.3007, 0.6848, 0.7188], ["O", 0.4806, 0.3627, 0.6654], ["Sc", 0.4067, 0.458, 0.3344], ["O", 0.3252, 0.4707, 0.7556], ["O", 0.9879, 0.4698, 0.3068], ["O", 0.0446, 0.1537, 0.7766], ["O", 0.471, 0.9002, 0.543], ["O", 0.3091, 0.6531, 0.5787], ["Sc", 0.4516, 0.4232, 0.59], ["Sc", 0.9519, 0.9806, 0.7293], ["Sc", 0.739, 0.5386, 0.4964], ["O", 0.8546, 0.7879, 0.7729], ["Sc", 0.9364, 0.2207, 0.4968], ["Sc", 0.9312, 0.7125, 0.7134], ["O", 0.0575, 0.1065, 0.6615], ["O", 0.1053, 0.6165, 0.3973], ["Sc", 0.0904, 0.177, 0.3169], ["O", 0.2482, 0.1252, 0.4236], ["Sc", 0.2524, 0.782, 0.3702], ["O", 0.9839, 0.2185, 0.5822], ["O", 0.7318, 0.6169, 0.6867], ["O", 0.1297, 0.0372, 0.2946], ["Sc", 0.7126, 0.241, 0.4364], ["O", 0.5549, 0.1576, 0.5997], ["O", 0.5448, 0.7756, 0.4553], ["O", 0.5885, 0.6991, 0.803], ["O", 0.0476, 0.8871, 0.4491], ["O", 0.8278, 0.885, 0.6594], ["Sc", 0.9664, 0.5618, 0.6126], ["Sc", 0.177, 0.1869, 0.581], ["O", 0.7758, 0.089, 0.6423], ["O", 0.0791, 0.9002, 0.7184], ["Sc", 0.1309, 0.5304, 0.7138], ["O", 0.0968, 0.9766, 0.8433], ["Sc", 0.268, 0.7907, 0.555], ["O", 0.2639, 0.8607, 0.6374], ["O", 0.0317, 0.7318, 0.8133], ["O", 0.3018, 0.5115, 0.2805], ["O", 0.5875, 0.2652, 0.7272], ["O", 0.8619, 0.48, 0.538], ["Sc", 0.9937, 0.7764, 0.5217], ["Sc", 0.9271, 0.8119, 0.8532], ["Sc", 0.9226, 0.5634, 0.3614], ["Sc", 0.4953, 0.9969, 0.8206], ["O", 0.7067, 0.232, 0.3319], ["O", 0.5509, 0.4281, 0.811], ["O", 0.2083, 0.9278, 0.5429], ["O", 0.6452, 0.4612, 0.5815], ["O", 0.5816, 0.1738, 0.8501], ["Sc", 0.7582, 0.1898, 0.869], ["Sc", 0.8906, 0.018, 0.5933], ["Sc", 0.7268, 0.8192, 0.4876], ["O", 0.5962, 0.0598, 0.419], ["O", 0.486, 0.234, 0.373], ["Sc", 0.4964, 0.7545, 0.5912], ["O", 0.8717, 0.0162, 0.4954], ["O", 0.7537, 0.8403, 0.394], ["O", 0.4308, 0.0752, 0.2883], ["O", 0.8062, 0.2615, 0.7892], ["O", 0.688, 0.8784, 0.5688], ["Sc", 0.4337, 0.2594, 0.4532], ["O", 0.9334, 0.1997, 0.8714], ["H", 0.4466, 0.3475, 0.2516], ["H", 0.3415, 0.5919, 0.2608], ["H", 0.3835, 0.0147, 0.2578], ["H", 0.1481, 0.6648, 0.2686], ["H", 0.8057, 0.4501, 0.9029], ["H", 0.711, 0.5913, 0.8979], ["H", 0.2131, 0.3337, 0.8985], ["H", 0.2843, 0.8356, 0.8859]]}, "definitions": "The barrier for holes is the channel's valence edge less the insulator's, and that for electrons is the insulator's conduction edge less the channel's. By our own rule, the glass's valence edge passes over one filled level for every 20 anions, which in oxides usually puts it 0.2 to 0.7 eV under the highest, and with nitrogen can put it further. Its conduction edge passes over up to as many empty levels that are spread over fewer than ten atoms.", "run_times": ["r²SCAN and HSE06 on the channel in our DFT code, 2 runs (3 to 12 atoms): 17 to 235 s each on 16 vCPUs (AMD EPYC, Intel Xeon).", "melt, quench and vibrations of the glass with PET-MAD, 6 runs (105 atoms): 959 to 2,937 s each on 4 vCPUs (AMD EPYC, Intel Xeon).", "r²SCAN relaxation of the glass in our DFT code, 6 runs (105 atoms): 75 to 466 s each on 16 vCPUs (AMD EPYC, Intel Xeon).", "levels of the glass in our DFT code, once with HSE06 and twice with dielectric-dependent PBE0, 6 runs (105 atoms): 253 to 497 s each on 16 vCPUs (AMD EPYC).", "melt and quench of the film with PET-MAD, 16 runs (157 atoms): 1,163 to 3,237 s each on 4 vCPUs (AMD EPYC, Intel Xeon).", "relaxation of the sheet on the film with PET-MAD and D3, 16 runs (193 atoms): 324 to 1,124 s each on 4 vCPUs (AMD EPYC, Intel Xeon).", "r²SCAN+rVV10 relaxation of the stack in our DFT code, 16 runs (193 atoms): 97 to 194 s each on 16 vCPUs (AMD EPYC)."]}